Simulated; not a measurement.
{"formula": "Sc3Zr3In", "space_group": "P6_3/m", "property": "relaxed structure and formation energy", "method": {"name": "r²SCAN", "program": "dft", "known_error": "On alloys and other crystals with few anions or none in our tests, it missed measured formation enthalpies by 0.05 eV per atom and volumes by 1.5% on average. Its competing phases and elements may have used any of our builds. Put on one zero, their energies agreed within 0.13 meV per atom in nine of ten, but about one magnetic run in fifty ended in another state."}, "notes": ["A learned potential took the relaxation's first steps, and DFT finished it. No distortion of lower symmetry was looked for, except any that an order of spins or orbitals brings, so the crystal may be unstable against one.", "The hull is built from a list of measured and predicted phases of these elements, in the same method. Most of those were relaxed by a learned potential and then loosely by DFT, which in a few left the potential's cell as it was.", "In our tests the cohesive energies of 22 transition metals missed by 0.4 eV per atom on average, and a compound carries its elements' errors in proportion.", "The states at the Fermi level are averaged over about 0.1 eV.", "The formation energy is relative to hcp Sc (ferromagnetic in r²SCAN, unlike the real metal; the moments lower that metal by about 40 meV per Sc atom), ω-Zr (lower in r²SCAN than its usual form) and tetragonal In.", "Our list of phases has no other structure of this formula, so none was compared."], "caution": "Some of these results are doubtful; see the notes after them.", "structure": {"cell": {"a": 8.59, "c": 5.148}, "sites": [["Sc", "6h", 0.4733, 0.0984, 0.25], ["Zr", "6h", 0.0624, 0.8264, 0.25], ["In", "2c", "1/3", "2/3", 0.25]], "relaxed_in": "r²SCAN", "before_relaxation": {"source": "a calculated one from the Alexandria database", "space_group": "P6_3/m", "cell": {"a": 8.575, "c": 5.148}, "sites": [["Sc", "6h", 0.4706, 0.0969, 0.25], ["Zr", "6h", 0.0591, 0.8246, 0.25], ["In", "2c", "1/3", "2/3", 0.25]]}}, "values": {"formation_energy_eV_per_atom": -0.139, "energy_above_hull_meV_per_atom": 83, "cohesive_energy_eV_per_atom": 4.65, "band_gap_eV": 0.0, "states_at_fermi_level_per_eV_per_atom": 1.0, "unenhanced_sommerfeld_coefficient_mJ_per_K2_per_mol_of_atoms": 2.35, "density_g_per_cm3": 5.28, "volume_Å3_per_atom": 23.5, "magnetic_order": "antiferromagnetic", "kind_of_order_is_decided_in_this_method": false, "net_moment_μB_per_formula_unit": 0.0, "dimensions_of_bonding": 3, "is_polar": false, "nearest_neighbours_Å": {"Sc–Zr": 3.11, "Sc–In": 3.18}, "neighbours": {"Sc": "5 Zr at 3.11 to 3.41 Å, 3 In (2 at 3.18 and 1 at 3.28 Å) and 4 Sc (2 at 3.23 and 2 at 3.24 Å) [anticuboctahedron]", "Zr": "5 Sc at 3.11 to 3.41 Å, 6 Zr at 3.15 Å and 1 In at 3.24 Å [anticuboctahedron]", "In": "9 Sc (6 at 3.18 and 3 at 3.28 Å) and 3 Zr at 3.24 Å [anticuboctahedron]"}, "lowest_mixture_of_other_formulas": [{"formula": "ScZr8", "space_group": "P6/mmm", "share_of_atoms": 0.482, "formation_energy_eV_per_atom": -0.02, "structure_is_by_analogy": true}, {"formula": "Sc3In", "space_group": "P6_3/mmc", "share_of_atoms": 0.357, "formation_energy_eV_per_atom": -0.382, "structure_is_from": "the Materials Project"}, {"formula": "Sc2In", "space_group": "P6_3/mmc", "share_of_atoms": 0.161, "formation_energy_eV_per_atom": -0.477, "structure_is_from": "the Materials Project"}], "energy_above_that_mixture_meV_per_atom": 83}, "notes_on_the_results": {"notes": ["The magnetic order is undecided, since the lowest states are too close to rank with confidence. DFT often gives a metal weak moments that the real one lacks, so this one's may not be real."]}, "run_times": {"relaxation_and_ground_state": ["The learned potential PET-MAD, first guess at the structure, which DFT may not use (14 atoms): 13 s on 4 vCPUs (AMD EPYC).", "r²SCAN single point, 2 runs (14 atoms): 14 s (200 k-points, light settings) and 16 s (45 k-points, spin-polarised) on 4 vCPUs (AMD EPYC).", "r²SCAN single point, 13 runs (spin-polarised): from 10 s (14 atoms, 200 k-points, light settings) to 2.9 min (28 atoms, 180 k-points) on 16 vCPUs, summing to 11 min.", "r²SCAN relaxation (14 atoms, 200 k-points, spin-polarised, 6 steps): 30 s on 16 vCPUs (AMD EPYC).", "r²SCAN single point with band energies (28 atoms, 180 k-points, bands at 131 k-points, spin-polarised): 4.4 min on 16 vCPUs (AMD EPYC).", "Together these used 4.2 vCPU-hours."]}}